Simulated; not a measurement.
{"formula": "Mg5FeO6", "space_group": "C2/m", "property": "band gap", "method": {"name": "HSE06, without phonons or spin–orbit coupling", "program": "dft", "known_error": "In our tests on 44 magnetic insulators of 3d metals, HSE06 missed the measured gap, mostly an edge of absorption, by 0.7 eV on average, and was usually too wide."}, "notes": ["Those differ slightly, which adds to the error of any difference between the runs, and can by itself fail a check.", "Whether the gap is direct is judged in the zone of the magnetic cell, which is twice as large as the crystal's primitive cell and folds its bands.", "Excitations within a partly filled d shell can absorb light far below this gap.", "The remaining notes are on the crystal's structure and ground state.", "r²SCAN+U can choose the wrong magnetic order, or give one to a crystal that really has none."], "caution": "The crystal's structure or ground state is in some doubt; see the notes after the results.", "structure": {"cell": {"a": 5.19, "b": 8.976, "c": 5.189, "beta": 110.05}, "sites": [["Mg", "2a", 0, 0, 0], ["Mg", "4g", 0, 0.3347, 0], ["Mg", "4h", 0, 0.1653, 0.5], ["Fe", "2d", 0, 0.5, 0.5], ["O", "4i", 0.2426, 0, 0.7577], ["O", "8j", 0.2484, 0.1701, 0.2491]], "relaxed_in": "r²SCAN+U (U = 2.5 eV on Fe)", "starting_structure": "a calculated one from the Alexandria database"}, "values": {"band_gap_eV": 3.68, "gap_type": "direct", "least_direct_gap_eV": 3.68, "sizes_of_the_largest_moments_within_atomic_spheres_μB": {"Fe": 3.47}}, "ground_state": {"method": "r²SCAN+U", "program": "dft", "energy_above_hull_meV_per_atom": 10, "band_gap_eV": 3.19, "magnetic_order": "antiferromagnetic"}, "notes_on_the_results": {"notes": ["The remaining notes are on the crystal's structure and ground state.", "The lowest calculated mixture of competing phases rests on the fitted energy of Fe, with which that metal's compounds are usually off by 0.1 eV for each of its atoms, and seldom by over 0.3. Alloys and other metal-rich compounds of Fe are left out in r²SCAN+U, and one of them might lower the mixture."]}, "run_times": {"this_property": ["HSE06 single point with band energies (24 atoms, 30 k-points, bands at 6 k-points, spin-polarised): 60 s on 16 vCPUs (AMD EPYC).", "PBEsol+U single point, 2 runs (24 atoms, 12 k-points, spin-polarised): 7 to 10 s each on 4 vCPUs (AMD EPYC).", "PBEsol+U search for the lowest filling of the orbitals (24 atoms, 12 k-points, spin-polarised, light settings): 31 s on 4 vCPUs (AMD EPYC).", "HSE06 single point with band energies (24 atoms, 30 k-points, bands at 6 k-points, spin-polarised): 3.7 min on 16 vCPUs (AMD EPYC).", "Together these used 78 vCPU-minutes."]}}